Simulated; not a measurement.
{"formula": "Ca2BiVO6", "space_group": "Cmc2_1", "property": "spin–orbit splittings at the band edges", "method": {"name": "r²SCAN with spin–orbit coupling", "program": "dft", "known_error": "In our tests on 11 semiconductors with no atom heavier than tellurium, r²SCAN's split-off energies were typically 5% under the measured ones (in Carrier and Wei, arXiv:cond-mat/0403409), while its gaps are usually too narrow, and its spin splittings have had only one test against measurement (Sakano et al., arXiv:1205.3005)."}, "notes": ["The bands, and so the gap, were made self-consistent with spin–orbit coupling, with no atom moved.", "Coordinates of k are in the reciprocal axes of the conventional cell."], "structure": {"cell": {"a": 8.877, "b": 11.937, "c": 5.545}, "sites": [["Ca", "8b", 0.1965, 0.1064, 0], ["Bi", "4a", 0, 0.4099, 0.0139], ["V", "4a", 0, 0.1836, 0.4523], ["O", "4a", 0, 0.0534, 0.3216], ["O", "4a", 0, 0.1825, 0.7621], ["O", "8b", 0.1525, 0.496, 0.7532], ["O", "8b", 0.1559, 0.2475, 0.3343]], "relaxed_in": "r²SCAN", "starting_structure": "a calculated one from the Materials Project"}, "values": {"r²SCAN_gap_without_the_coupling_eV": 3.25, "r²SCAN_gap_with_the_coupling_eV": 3.23, "valence_top_at": "near k = (0, 0.75, 0)", "conduction_bottom_at": "near k = (0.58, 0, 0)", "valence_spin_splitting_meV": 3, "conduction_spin_splitting_meV": 66}, "ground_state": {"method": "r²SCAN", "program": "dft", "energy_above_hull_meV_per_atom": 0, "magnetic_order": "none"}, "notes_on_the_results": {"notes": ["Without the coupling, neither edge is a threefold level that lies clear of the other bands, so no split-off energy is given.", "Spins at the valence edge: the band's two branches lie 3.1 meV apart. The edge lies 0.132 Å⁻¹ from the zone-boundary point k = (0, 1, 0), where time reversal makes them meet, and 7.5 meV higher than the band there. That is more than the splitting, so the edge has been moved by something else, and no linear coefficient describes it.", "Spins at the conduction edge: the band's two branches lie 66 meV apart, with their spins along [0 1 0]. The edge is a valley away from the k-points at which time reversal makes them meet, so it has no linear coefficient. Of such points the band comes nearest to the edge at the zone-boundary point k = (0.5, 0.5, 0), 18 meV higher, near which its branches part by 2αk, with α of 0.22 eV Å along [0 0 1], 0.14 roughly along [1 3 0], and next to nothing at right angles to both.", "The remaining notes are on the crystal's structure and ground state.", "Without spin–orbit coupling, a wide gap in r²SCAN of an oxide of Bi is typically within about 10% of the measured edge of absorption."]}, "run_times": {"this_property": ["r²SCAN+SOC single point with band energies (20 atoms, 36 k-points, with a search for the band edges over many further k-points): 63 s on 16 vCPUs (AMD EPYC)."]}}